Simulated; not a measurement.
{"formula": "CrNpCl6", "space_group": "C2/m", "property": "refractive index and optical absorption", "method": {"name": "r²SCAN+U+rVV10 by independent particles, moved to HSE06's gap, without excitons, local fields, phonons or spin–orbit coupling", "program": "dft", "known_error": "In our test on PbTe, whose gap spin–orbit coupling nearly closes, this method falsely made it a solar cell of 28% efficiency."}, "notes": ["Spin–orbit coupling, which is left out, splits a partly filled f shell, and may change the gap and this spectrum markedly.", "HSE06 can hold up moments and open a false gap in a compound that is really a metal, as many with one d electron or a mixed valence are.", "The onsets share the error of HSE06's gap. We have no test on such magnets, and in our tests on four magnetic dioxides of actinides HSE06 missed the measured gap by 0.3 eV on average.", "The remaining notes are on the crystal's structure and ground state.", "A partly filled 5f shell has several states in r²SCAN, and a calculation can end in one that is up to 0.1 eV per atom above the lowest, with another gap and another ranking of the magnetic orders.", "The ground state's moments on neptunium are the spins alone, without the orbital moments that spin–orbit coupling brings. The real moments on neptunium, and their order, may be quite different, or they may vanish.", "r²SCAN puts the filled 5f levels of neptunium too high and the empty ones too low, so the real gap may be much wider than r²SCAN's, as it was by 1.5 to 2 eV in our tests of three dioxides.", "With spin–orbit coupling a gap in r²SCAN+U+rVV10 is usually too narrow, so it needn't be nearer the real one than the gap without.", "r²SCAN+U+rVV10 can choose the wrong magnetic order, or give one to a crystal that really has none."], "caution": "Some of these results are doubtful; see the notes after them.", "values": {"refractive_index_at_long_wavelengths": 2.46, "electronic_permittivity": 6.49, "refractive_index_at_589_nm": 1.37, "refractive_index_at_589_nm_by_polarisation": {"at 37° from a": 0.1, "along b": 1.94, "at 53° from c": 2.07}, "birefringence_at_long_wavelengths": 1.525, "birefringence_at_589_nm": 1.968, "abbe_number": null, "onset_of_direct_absorption_at_1_per_μm_eV": 1.32, "onset_above_band_gap_eV": 0.0, "onset_of_direct_absorption_at_10_per_μm_eV": 1.41, "direct_absorption_at_589_nm_per_μm": null, "efficiency_of_an_ideal_solar_cell_0.5_μm_thick_by_direct_absorption_percent": 30.8}, "structure": {"cell": {"a": 6.411, "b": 10.584, "c": 6.275, "beta": 105.71}, "sites": [["Cr", "2a", 0, 0, 0], ["Np", "2d", 0, 0.5, 0.5], ["Cl", "4i", 0.2513, 0, 0.7802], ["Cl", "8j", 0.2058, 0.1584, 0.231]], "relaxed_in": "r²SCAN+U+rVV10 (U = 1 eV on Cr)", "starting_structure": "a calculated one from the Alexandria database"}, "ground_state": {"method": "r²SCAN+U+rVV10", "program": "dft", "energy_above_hull_meV_per_atom": 107, "magnetic_order": "ferromagnetic", "kind_of_order_is_decided_in_this_method": false}, "notes_on_the_results": {"notes": ["Spin–orbit coupling takes much of r²SCAN+U+rVV10's gap, so this spectrum, which lacks it, may be far from the real one.", "Every transition is moved up by 1.12 eV, which makes the least direct gap 1.32 eV, as in HSE06. That is also its band gap, to within 0.02 eV.", "The transition across r²SCAN+U+rVV10's least direct gap, at Γ, is weak: its Kane energy 2|p|²/m is 0.54 eV, as a mean over polarisations. No transition at that point up to 3.0 eV higher has a mean Kane energy of 1 eV. But absorption is strong just above that gap, so the transition across the least direct gap doesn't describe the edge.", "Some polarisation reaches 1 per μm at 1.32 eV, and at 2.34 eV all of them do, a spread of 1.02 eV. The first polarisation lies at 34° from c and the last along b, 90° apart.", "Up to 8 eV, the mean ε₂, smoothed by 0.1 eV, has peaks of 19 at 1.5 eV, 0.72 at 2.6 eV, 2.2 at 5.1 eV and 3.9 at 6.4 eV.", "Light of 589 nm lies above the direct gap, so the index there is the real part of a complex one, which we haven't tested and which can change fast with the wavelength. The mean index rises by 0.0005 from 656 to 486 nm, for an Abbe number of 781.5, which doesn't count, since the crystal absorbs at or near those wavelengths.", "The mean indices, the absorption, its onsets and the efficiency are from n and k averaged over the three principal polarisations, whose permittivities are the eigenvalues of the complex tensor. The electronic permittivity is the mean of those eigenvalues in the static limit, and so needn't be the mean index squared. At 589 nm the three polarisations have indices of 0.10, 1.94 and 2.07, and coefficients 4πk/λ of 51, 0.50 and 9.5 per μm. The onsets that are given for single polarisations are for linear ones, which needn't be these. Where the polarisations differ much, a real film or powder can be far from their mean, depending on its grains' size and orientation. For the first polarisation, ε₁ is negative, and a flat face would reflect 94% of the light, so the coefficient says how fast light dies away inside the crystal, and not how much of a beam is absorbed. No mean absorption is given at that wavelength, since at least one polarisation both absorbs and has a negative ε₁, with a reflectance of over 90%, so its coefficient is no fair measure of its absorption. Strong transitions at lower photon energies push at least one polarisation's ε₁ near or below zero there. Local fields and those transitions' lifetimes would move and weaken that resonance, so the values at this wavelength are only rough.", "Sunlight (AM1.5G) offers 35.6 mA/cm² above the band gap of 1.31 eV, of which a film 500 nm thick on a mirror, with no reflection at its front, absorbs 32.9. With only the radiative loss of a perfect absorber with that gap, a film's efficiency would be 30.8%. That is as uncertain as the absorption near the edge.", "At photon energies where a polarisation has a negative ε₁ and an ε₂ under 0.05, it reflects light and hardly absorbs it, so its k counts as zero in the absorption, the onsets and the efficiency.", "The shift exceeds the gap that it corrects, so the strength of the absorption near the edge is uncertain. Where that absorption is strong, the index is uncertain too, even at long wavelengths. In a magnet one shift for all transitions is crude, and those within an ion's own shell, which colour many such crystals, are missing. Local fields would lower the index and the absorption most for light polarised perpendicular to its layers. In our tests on four layered semiconductors, that index less the one within the layers was 0.2 to 0.6 too high, so a large birefringence may be half the real one, and a small one many times too small or of the wrong sign. With Np, spin–orbit coupling could lower the edge by anything from almost nothing to about 1.2 eV, and no value from this spectrum is corrected for that. If p, d or f levels of Np form a band edge, spin–orbit coupling mixes them, which can brighten a weak or forbidden transition, though not one that parity forbids, and can shrink the spread between polarisations. r²SCAN+U+rVV10 misplaces the f levels of Np, so the transitions from or to them are unreliable.", "The remaining notes are on the crystal's structure and ground state.", "The magnetic order is undecided, since the lowest states are too close to rank with confidence."]}, "run_times": {"this_property": ["HSE06 single point with band energies, 2 runs (8 atoms, 36 k-points, bands at 7 k-points, spin-polarised): 2.8 to 3.2 min each on 16 vCPUs (Intel Xeon).", "PBEsol+U single point, 3 runs (8 atoms, 18 k-points, spin-polarised): 8 to 49 s each on 4 vCPUs (Intel Xeon), summing to 79 s.", "PBEsol+U search for the lowest filling of the orbitals (8 atoms, 18 k-points, spin-polarised, light settings): 2.0 min on 4 vCPUs (Intel Xeon).", "r²SCAN+U+rVV10 single point with independent-particle optics, 2 runs (8 atoms, 192 k-points, spin-polarised): 61 s (1 k-point for the optics, 28 empty bands) and 11 min (55 empty bands, k·p interpolation between the k-points) on 16 vCPUs (Intel Xeon).", "Together these used 5.0 vCPU-hours."]}}